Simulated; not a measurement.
{"formula": "Ag2SiS3", "space_group": "Cmc2_1", "property": "effective masses", "method": {"name": "r²SCAN without spin–orbit coupling or phonons, as the bare bands' conductivity masses, averaged over each edge's carriers at 300 K", "program": "The DFT code and BoltzTraP2 26.3.1", "known_error": "In our tests against HSE06 with spin–orbit coupling, r²SCAN's mean masses were 8% off for the electrons of 12 semiconductors and 13% off for the holes of nine, which were mostly too light."}, "notes": ["A carrier's mass is the harmonic mean over directions.", "The distance to the next band is the least at one k-point, among the states within 0.1 eV of the edge.", "Coordinates of k are in the reciprocal axes of the conventional cell.", "The remaining notes are on the crystal's structure and ground state.", "r²SCAN puts Cu's and Ag's filled d levels too high, so such a compound's gap is typically 0.6 to 1.1 eV too narrow, and can close."], "caution": "The crystal's structure or ground state is in some doubt; see the notes after the results.", "values": {"electron_mass_mₑ": 0.26, "electron_masses_by_direction_mₑ": {"along c": 0.19, "along b": 0.28, "along a": 0.35}, "electron_density_of_states_mass_mₑ": 0.26, "effective_density_of_conduction_states_at_300_K_per_cm3": 3.3e+18, "conduction_bottom_at": "Γ", "distance_to_the_next_conduction_band_eV": 0.91, "hole_mass_mₑ": 1.0, "hole_masses_by_direction_mₑ": {"along a": 0.47, "along c": 1.9, "along b": 3.2}, "hole_density_of_states_mass_mₑ": 1.9, "effective_density_of_valence_states_at_300_K_per_cm3": 6.6e+19, "valence_top_at": "zone-boundary point k = (1, 0, 0)", "distance_to_the_next_valence_band_eV": 0.17}, "structure": {"cell": {"a": 11.546, "b": 7.055, "c": 6.28}, "sites": [["Ag", "8b", 0.1482, 0.1353, 0], ["Si", "4a", 0, 0.3463, 0.472], ["S", "4a", 0, 0.3707, 0.8288], ["S", "8b", 0.1537, 0.2077, 0.3953]], "relaxed_in": "r²SCAN", "starting_structure": "a calculated one from the Open Quantum Materials Database"}, "ground_state": {"method": "r²SCAN", "program": "dft", "energy_above_hull_meV_per_atom": 12, "magnetic_order": "none"}, "notes_on_the_results": {"notes": ["The remaining notes are on the crystal's structure and ground state.", "Another structure of this formula, one from the Materials Project in space group P2_1/c, lies 9 meV per atom below the crystal."]}, "run_times": {"this_property": ["r²SCAN single point with band energies, 2 runs (12 atoms, 36 k-points): 8 s (bands at 1 k-point) and 21 s (bands at 45 k-points) on 4 vCPUs (AMD EPYC).", "r²SCAN single point with band energies, 5 runs (12 atoms, 36 k-points): from 11 s (bands at 98 k-points) to 22 s (bands at 235 k-points) on 16 vCPUs (AMD EPYC), summing to 89 s.", "BoltzTraP2, band interpolation and Boltzmann transport (12 atoms, 4 bands, 593 irreducible k-points): 14 s on 4 vCPUs (Intel Xeon).", "Together these used 27 vCPU-minutes."]}}